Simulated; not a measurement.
{"formula": "CuAuSeS3", "space_group": "P2_1/m", "property": "band gap under pressure", "method": {"name": "r²SCAN, from cells of slightly less and more volume with the shape and atoms relaxed, at 0 K", "program": "dft", "known_error": "In our tests of r²SCAN on nine mostly stiff crystals without moments, the gap's dE/d ln V was on average 1.0 eV from the measured one and its dE/dP 7 meV per GPa, though a soft crystal's error per GPa can be many times that."}, "notes": ["The slopes leave out spin–orbit coupling, which can change them.", "The remaining notes are on the crystal's structure and ground state.", "r²SCAN puts Cu's and Ag's filled d levels too high, so such a compound's gap is typically 0.6 to 1.1 eV too narrow, and can close."], "caution": "Some of these results are doubtful; see the notes after them.", "structure": {"cell": {"a": 4.467, "b": 7.074, "c": 7.73, "beta": 92.88}, "sites": [["Cu", "2e", 0.4449, 0.25, 0.3308], ["Au", "2a", 0, 0, 0], ["Se", "2e", 0.5637, 0.25, 0.6434], ["S", "2e", 0.6758, 0.25, 0.0745], ["S", "4f", 0.1239, 0.5052, 0.3034]], "relaxed_in": "r²SCAN", "starting_structure": "a calculated one from the Open Quantum Materials Database"}, "values": {"gap_slope_with_pressure_meV_per_GPa": -54.7, "gap_slope_with_log_volume_eV": 1.93, "least_direct_gap_slope_with_log_volume_eV": 0.43, "hydrostatic_bulk_modulus_GPa": 35.2}, "ground_state": {"method": "r²SCAN", "program": "dft", "energy_above_hull_meV_per_atom": 40, "band_gap_eV": 0.46, "band_gap_with_spin_orbit_eV": 0.48, "magnetic_order": "none"}, "notes_on_the_results": {"notes": ["With 2% less and more volume (steps of 0.02 in ln V), and the shape and atoms relaxed, the pressure changes by +0.75 and −0.65 GPa, which is a bulk modulus of 35.2 GPa. Each 1% of volume changes a by 0.88%, b by 0.09% and c by 0.04%, and the angles too.", "The r²SCAN gap changes by −40 meV when squeezed and by +37 meV when stretched, so dE/d ln V is 1.93 eV and dE/dP is −54.7 meV per GPa.", "The least direct gap changes by −11 meV when squeezed and by +6 meV when stretched, so its dE/d ln V is 0.43 eV and its dE/dP is −12.3 meV per GPa. The two sides differ, so that slope is rough.", "A slope of under 1 eV in the volume is within the method's error, so even its sign is unsure."]}, "run_times": {"this_property": ["r²SCAN relaxation in a fixed cell, 7 runs (12 atoms, 160 k-points): from 12 s (3 steps) to 30 s (6 steps) on 16 vCPUs (AMD EPYC), summing to 2.1 min.", "r²SCAN single point with band energies, 3 runs (12 atoms, 90 k-points): from 9 s (bands at 71 k-points) to 16 s (bands at 60 k-points) on 16 vCPUs, summing to 35 s.", "Together these used 43 vCPU-minutes."]}}